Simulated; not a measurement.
{"formula": "NiFe3Sb2(PO4)6", "space_group": "R3", "property": "effective masses", "method": {"name": "r²SCAN+U without spin–orbit coupling or phonons, as the bare bands' conductivity masses, averaged over each edge's carriers at 300 K", "program": "The DFT code and BoltzTraP2 26.3.1"}, "notes": ["A carrier's mass is the harmonic mean over directions.", "The distance to the next band is the least at one k-point, among the states within 0.1 eV of the edge.", "The moments are held in their order, which a real crystal may have lost at 300 K. Another order, even of nearly the same energy, can halve or double a heavy mass.", "Values are capped at 50 mₑ. A heavier mass is only rough, and the interpolation's noise can make it far too light.", "These masses can depend strongly on the U, and with the same U two codes differed by a quarter in one of our tests. Real carriers in such a crystal may hop as small polarons, which are left out.", "The remaining notes are on the crystal's structure and ground state.", "In our tests on oxides, the gap in r²SCAN with a U missed measured ones by 0.5 eV on average, and was about as often too wide as too narrow.", "r²SCAN+U can choose the wrong magnetic order, or give one to a crystal that really has none."], "caution": "Some of these results are doubtful; see the notes after them.", "values": {"electron_mass_mₑ": 8.0, "electron_masses_by_direction_mₑ": {"in the ab plane": 5.6, "along c": "over 50"}, "electron_density_of_states_mass_mₑ": 4.1, "effective_density_of_conduction_states_at_300_K_per_cm3": 2.1e+20, "distance_to_the_next_conduction_band_of_its_spin_eV": 1.56, "hole_mass_mₑ": "over 50", "hole_masses_by_direction_mₑ": {"in the ab plane": 44, "along c": "over 50"}, "hole_density_of_states_mass_mₑ": 15, "effective_density_of_valence_states_at_300_K_per_cm3": 1.4e+21, "distance_to_the_next_valence_band_of_its_spin_eV": 0.03}, "structure": {"cell": {"a": 8.621, "c": 21.364}, "sites": [["Ni", "3a", 0, 0, -0.0001], ["Fe", "3a", 0, 0, 0.2042], ["Fe", "3a", 0, 0, 0.5027], ["Fe", "3a", 0, 0, 0.7023], ["Sb", "3a", 0, 0, 0.3588], ["Sb", "3a", 0, 0, 0.8552], ["P", "9b", -0.0005, 0.2917, 0.1019], ["P", "9b", 0.0394, 0.666, 0.2664], ["O", "9b", -0.0019, 0.8019, 0.5408], ["O", "9b", 0.0039, 0.8042, 0.6595], ["O", "9b", 0.0051, 0.207, 0.0416], ["O", "9b", 0.0227, 0.1829, 0.7737], ["O", "9b", 0.0082, 0.8262, 0.2701], ["O", "9b", 0.1351, 0.4705, 0.828], ["O", "9b", 0.1617, 0.4898, 0.1003], ["O", "9b", 0.1758, 0.6931, 0.5941]], "relaxed_in": "r²SCAN+U (U = 2.4 eV on Ni and 2.5 eV on Fe)", "starting_structure": "a calculated one from the Materials Project"}, "ground_state": {"method": "r²SCAN+U", "program": "dft", "energy_above_hull_meV_per_atom": 87, "magnetic_order": "antiferromagnetic"}, "notes_on_the_results": {"notes": ["Electrons: 5.59 mₑ in the ab plane and 62 along c, with a harmonic mean of 8.02. Their density-of-states mass, with all bands and valleys, is 4.10 mₑ. At the edge's own wavevector, the next band of its spin lies 1.66 eV higher. Among the states within 0.1 eV of the edge, that vertical distance falls to about 1.56 eV.", "Holes: 43.8 mₑ in the ab plane and 95 along c, with a harmonic mean of 53. Their density-of-states mass, with all bands and valleys, is 14.9 mₑ. At the edge's own wavevector, the next band of its spin lies 0.09 eV lower. Among the states within 0.1 eV of the edge, that vertical distance falls to about 0.03 eV.", "The gap of these bands, 0.51 eV, is well under HSE06's, 1.20, but HSE06 can overstate the gaps of such compounds, so either may be the nearer.", "The real crystal may be a metal, without these band edges.", "The magnetic cell is twice as large as the crystal's primitive cell. That folds the bands, so the next band can be the same one, brought from another wavevector."], "on_the_method": {"known_error": "We have no test on magnets or on bands as narrow as its electrons' and holes', whose masses depend strongly on the functional and the U, and whose real carriers often hop as small polarons."}}, "run_times": {"this_property": ["r²SCAN+U single point with band energies, 7 runs (72 atoms, 49 k-points, spin-polarised): from 62 s (bands at 12 k-points) to 9.8 min (bands at 160 k-points) on 16 vCPUs (AMD EPYC), summing to 41 min.", "BoltzTraP2, band interpolation and Boltzmann transport (72 atoms, 12 bands, 61 irreducible k-points): 3 s on 4 vCPUs (AMD EPYC).", "Together these used 11 vCPU-hours."]}}